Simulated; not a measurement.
{"formula": "Ba2SiAs2", "space_group": "P2_1/c", "property": "relaxed structure and formation energy", "method": {"name": "r²SCAN+rVV10", "program": "dft", "known_error": "On compounds with a large volume per atom in our tests, it missed measured formation enthalpies by 0.06 eV per atom and volumes by 1.7% on average. Its competing phases and elements may have used any of our builds. Put on one zero, their energies agreed within 0.13 meV per atom in nine of ten, but about one magnetic run in fifty ended in another state."}, "notes": ["A learned potential took the relaxation's first steps, and DFT finished it. No distortion of lower symmetry was looked for, except any that an order of spins or orbitals brings, so the crystal may be unstable against one.", "The hull is built from a list of measured and predicted phases of these elements, in the same method. Most of those were relaxed by a learned potential and then loosely by DFT, which in a few left the potential's cell as it was.", "A label such as Ba1 counts that element's sites, in the structure's order.", "The formation energy is relative to bcc Ba, diamond Si and grey As.", "Our list of phases has no other structure of this formula, so none was compared."], "caution": "Some of these results are doubtful; see the notes after them.", "values": {"formation_energy_eV_per_atom": -1.132, "energy_above_hull_meV_per_atom": 0, "cohesive_energy_eV_per_atom": 4.21, "band_gap_eV": 0.55, "gap_is_direct": false, "least_direct_gap_eV": 0.87, "density_g_per_cm3": 4.91, "volume_Å3_per_atom": 30.64, "magnetic_order": "none", "dimensions_of_bonding": 3, "is_polar": false, "nearest_neighbours_Å": {"Si–Si": 2.27, "Si–As": 2.31, "Ba–As": 3.27}, "neighbours": {"Ba1": "6 As at 3.27 to 3.46 Å and 1 Si at 3.55 Å [BaAs₆ octahedron, angles 77 to 102°]", "Ba2": "6 As at 3.29 to 3.62 Å, 4 Si (2 at 3.48, 1 at 3.61 and 1 at 3.63 Å) and 1 Ba at 3.57 Å [BaAs₆ trigonal prism]", "Si": "1 Si at 2.27 Å, 2 As at 2.31 and 2.32 Å and 5 Ba at 3.48 to 3.63 Å", "As1": "1 Si at 2.32 Å and 6 Ba at 3.29 to 3.55 Å", "As2": "1 Si at 2.31 Å and 6 Ba at 3.27 to 3.62 Å"}, "lowest_mixture_of_other_formulas": [{"formula": "Ba4SiAs4", "space_group": "P-43n", "share_of_atoms": 0.9, "formation_energy_eV_per_atom": -1.24, "structure_is_from": "the Materials Project"}, {"formula": "Si", "share_of_atoms": 0.1}], "energy_above_that_mixture_meV_per_atom": -16}, "structure": {"cell": {"a": 8.71, "b": 9.662, "c": 7.59, "beta": 106.39}, "sites": [["Ba", "4e", 0.0046, 0.1458, 0.2621], ["Ba", "4e", 0.4864, 0.6636, 0.104], ["Si", "4e", 0.3651, 0.0132, 0.965], ["As", "4e", 0.2408, 0.5936, 0.6614], ["As", "4e", 0.2454, 0.0969, 0.6733]], "relaxed_in": "r²SCAN+rVV10", "before_relaxation": {"source": "a guess, made by putting other elements into another crystal's structure, and relaxing or resizing it with learned potentials", "space_group": "P2_1/c", "cell": {"a": 8.753, "b": 9.723, "c": 7.641, "beta": 106.4}, "sites": [["Ba", "4e", 0.0053, 0.1419, 0.264], ["Ba", "4e", 0.4839, 0.6627, 0.1018], ["Si", "4e", 0.367, 0.0139, 0.9665], ["As", "4e", 0.2415, 0.5957, 0.6602], ["As", "4e", 0.2469, 0.0996, 0.6757]]}}, "notes_on_the_results": {"notes": ["With a gap as narrow as this crystal's, r²SCAN+rVV10 can put the wrong valley lowest, as it does in Ge.", "Through its 6 As, Ba1 shares a face with 1 Ba, edges with 9 Ba, and corners with 9 Ba (Ba–As–Ba 121 to 178°). Through its 6 As, Ba2 shares faces with 2 Ba, edges with 7 Ba, and corners with 9 Ba (Ba–As–Ba 121 to 178°). That count leaves out Si.", "The relaxed crystal is itself among the listed phases, one built by analogy with a form of Ba₂GeAs₂.", "No moments survive from a start with parallel spins.", "The band gap is indirect, from Γ to a point near k = (0.19, 0, −0.36). The least direct gap lies at a point near k = (0.08, 0, −0.25). Here k is in the reciprocal axes of the conventional cell.", "At its size, the gap in r²SCAN+rVV10 is typically 20 to 40% too narrow, by our tests, and can be under half the real one."]}, "run_times": {"relaxation_and_ground_state": ["The learned potential PET-MAD, first guess at the structure, which DFT may not use (20 atoms): 12 s on 4 vCPUs (AMD EPYC).", "r²SCAN+rVV10 single point, 2 runs (20 atoms): 12 s (16 k-points, spin-polarised) and 26 s (72 k-points) on 16 vCPUs (AMD EPYC).", "r²SCAN+rVV10 relaxation (20 atoms, 36 k-points, 5 steps): 21 s on 16 vCPUs (AMD EPYC).", "r²SCAN+rVV10 single point with band energies, 2 runs (20 atoms, 40 k-points): 16 s (bands at 27 k-points) and 33 s (bands at 99 k-points) on 16 vCPUs (AMD EPYC).", "Together these used 30 vCPU-minutes."]}}